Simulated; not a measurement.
{"formula": "Mo2RhB2", "space_group": "Immm", "property": "electric field gradients and quadrupole couplings", "method": {"name": "r²SCAN", "program": "dft", "known_error": "In our tests on 74 crystals, 83 quadrupole couplings of various elements lay typically 10% from the measured ones, and within 25% four times in five, though small ones can be far off."}, "notes": ["The gradients are for atoms at rest. Vzz is the tensor's principal value of largest size. A coupling is the size of eQVzz/h, for the isotope's tabulated quadrupole moment Q (Stone, IAEA, INDC(NDS)-0833, 2021)."], "caution": "Some of these results are doubtful; see the notes after them.", "structure": {"cell": {"a": 3.207, "b": 4.738, "c": 7.311}, "sites": [["Mo", "4i", 0, 0, 0.3054], ["Rh", "2b", 0, 0.5, 0.5], ["B", "4g", 0, 0.3115, 0]], "relaxed_in": "r²SCAN", "starting_structure": "a calculated one from the Alexandria database"}, "values": {"sites": {"Mo": {"Vzz_1e21_V_per_m2": -2.36, "asymmetry": 0.43, "isotope": "95Mo", "quadrupole_coupling_size_MHz": 1.26, "highest_NQR_line_MHz": 0.364}, "Rh": {"Vzz_1e21_V_per_m2": -0.54, "asymmetry": 0.53}, "B": {"Vzz_1e21_V_per_m2": -0.39, "asymmetry": 0.26, "Vzz_axis": "along a", "isotope": "11B", "quadrupole_coupling_size_MHz": 0.381, "highest_NQR_line_MHz": 0.193}}}, "ground_state": {"method": "r²SCAN", "program": "dft", "energy_above_hull_meV_per_atom": 32, "magnetic_order": "none"}, "notes_on_the_results": {"notes": ["By Löwdin's projections, B's p orbital along the axis of Vzz holds 0.91 electrons, and the two across it 0.87 each on average. These counts move charge from anions to cations, so they compare only between sites with like neighbours, and to about 0.03 electron. In our tests an imbalance of under 0.2 electron followed the gradient poorly.", "At Mo and Rh, a coarser mesh of k-points may change the gradient by up to a quarter, or by 0.04 × 10²¹ V/m² where it is small."]}, "run_times": {"this_property": ["r²SCAN single point with electric field gradients (5 atoms, 6,912 k-points): 10 s on 16 vCPUs (AMD EPYC).", "r²SCAN single point with electric field gradients (5 atoms, 3,600 k-points): 18 s on 4 vCPUs (AMD EPYC).", "r²SCAN single point (5 atoms, 1,600 k-points): 14 s on 4 vCPUs (AMD EPYC).", "Together these used 4.8 vCPU-minutes."]}}